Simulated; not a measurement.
{"series": "Ions by the loss of S from WOₙS, in the gas", "what_changes": "the number of O ligands, n", "about": "These values are gathered from the members' own records, and the series may have further members that aren't given here. A pair of members is compared in the methods that have both. The methods disagree on it if two put it in opposite orders, each by more than any stated margin, and it's otherwise too close to tell if one is within that margin. Signs are counted likewise. A percentage is null where the mean size is within the margin. Agreement between methods doesn't show that they're right.", "quantities": [{"quantity": "the threshold at 0 K of dissociative attachment, with the electron on what is lost, in eV", "methods_and_checks": ["A threshold is the least energy that an electron has to bring for the parts at rest, with no barrier or resonance calculated, and a negative one means that the step gives out energy. Single points in PySCF, in a triple-zeta basis with diffuse functions (quadruple zeta for CCSD(T)), on ωB97X-D3(BJ) structures, with a shared spin–orbit shift and, unless the value is vertical, zero-point energy. A member may never have been made. Each ion has the lowest form that any start reached. Other isomers weren't searched for, and may lie lower. Thresholds of attachment aren't checked against measurements."], "members": [{"member": "e⁻ + WS → W + S⁻", "note": "The methods disagree on the spin of WS: the quintet is lower in PBE0-D3(BJ) and r²SCAN-D4, by up to 0.31 eV. The relaxed WS is taken as the triplet in every method. The methods disagree on the spin of WS: the singlet is lower in r²SCAN-D4, by up to 0.03 eV. The relaxed WS is taken as the triplet in every method. Its own record has more doubts.", "ωB97M-V": 2.97, "PBE0-D3(BJ)": 2.66, "r²SCAN-D4": 2.6, "B2GP-PLYP-D3(BJ)": 3.35, "CCSD(T)": 3.12}, {"member": "e⁻ + WOS → WO + S⁻", "note": "The methods disagree on the spin of WOS: the triplet is lower in PBE0-D3(BJ), by up to 0.05 eV. The relaxed WOS is taken as the singlet in every method. The methods disagree on the spin of WO: the singlet is lower in r²SCAN-D4, by up to 0.03 eV. The relaxed WO is taken as the triplet in every method. Its own record has more doubts.", "ωB97M-V": 2.5, "PBE0-D3(BJ)": 2.88, "r²SCAN-D4": 3.27, "B2GP-PLYP-D3(BJ)": 2.94, "CCSD(T)": 2.67}, {"member": "e⁻ + WO2S → WO2 + S⁻", "note": "In ωB97M-V, WO2 is a mixture of spins (⟨S²⟩ is 0.44, against 0.00 for a pure singlet), and no energy is corrected for that.", "ωB97M-V": 2.18, "PBE0-D3(BJ)": 2.43, "r²SCAN-D4": 2.51, "B2GP-PLYP-D3(BJ)": 2.65, "CCSD(T)": 2.37}], "agreement": {"margin": 0.05, "all methods": {"on_each_member's_sign": {"agree": 3, "disagree": 0}, "on_each_pair's_order": {"agree": 2, "disagree": 1}}, "PBE0-D3(BJ) against ωB97M-V": {"on_each_member's_sign": {"agree": 3, "disagree": 0}, "on_each_pair's_order": {"agree": 2, "disagree": 1}, "mean_difference": 0.107, "mean_absolute_difference_as_percent_of_the_mean_size": 12.3, "mean_absolute_difference_in_changes_between_members_as_percent_of_their_mean_size": 87.3}, "r²SCAN-D4 against ωB97M-V": {"on_each_member's_sign": {"agree": 3, "disagree": 0}, "on_each_pair's_order": {"agree": 2, "disagree": 1}, "mean_difference": 0.243, "mean_absolute_difference_as_percent_of_the_mean_size": 19.2, "mean_absolute_difference_in_changes_between_members_as_percent_of_their_mean_size": 144.3}, "B2GP-PLYP-D3(BJ) against ωB97M-V": {"on_each_member's_sign": {"agree": 3, "disagree": 0}, "on_each_pair's_order": {"agree": 3, "disagree": 0}, "mean_difference": 0.43, "mean_absolute_difference_as_percent_of_the_mean_size": 16.9, "mean_absolute_difference_in_changes_between_members_as_percent_of_their_mean_size": 11.4}, "CCSD(T) against ωB97M-V": {"on_each_member's_sign": {"agree": 3, "disagree": 0}, "on_each_pair's_order": {"agree": 3, "disagree": 0}, "mean_difference": 0.17, "mean_absolute_difference_as_percent_of_the_mean_size": 6.7, "mean_absolute_difference_in_changes_between_members_as_percent_of_their_mean_size": 5.1}}}, {"quantity": "the threshold at 0 K of dissociative ionisation, in eV", "methods_and_checks": ["A threshold is the least energy that an electron has to bring for the parts at rest, with no barrier or resonance calculated, and a negative one means that the step gives out energy. Single points in PySCF, in a triple-zeta basis with diffuse functions (quadruple zeta for CCSD(T)), on ωB97X-D3(BJ) structures, with a shared spin–orbit shift and, unless the value is vertical, zero-point energy. A member may never have been made. Each ion has the lowest form that any start reached. Other isomers weren't searched for, and may lie lower. The check that follows covers only the members that are marked as within it. On 16 measured thresholds of dissociative ionisation (of halomethanes, three hydrides and three carbonyls), ωB97M-V is off by a mean of 0.25 eV (2.1%), which passes the limit of 3% that was set beforehand, as do its trends."], "members": [{"member": "e⁻ + WS → W⁺ + S + 2 e⁻", "note": "The methods disagree on the spin of WS: the quintet is lower in PBE0-D3(BJ) and r²SCAN-D4, by up to 0.31 eV. The relaxed WS is taken as the triplet in every method. The methods disagree on the spin of WS: the singlet is lower in r²SCAN-D4, by up to 0.03 eV. The relaxed WS is taken as the triplet in every method. Its own record has more doubts.", "ωB97M-V": 12.67, "PBE0-D3(BJ)": 12.54, "r²SCAN-D4": 12.65, "B2GP-PLYP-D3(BJ)": 12.88, "CCSD(T)": 12.78}, {"member": "e⁻ + WOS → WO⁺ + S + 2 e⁻", "note": "The methods disagree on the spin of WOS: the triplet is lower in PBE0-D3(BJ), by up to 0.05 eV. The relaxed WOS is taken as the singlet in every method. CCSD(T) is unsure, since its triples move it by 0.60 eV for this value. Its own record has more doubts.", "ωB97M-V": 12.7, "PBE0-D3(BJ)": 12.69, "r²SCAN-D4": 12.99, "B2GP-PLYP-D3(BJ)": 12.82, "CCSD(T)": 12.66}, {"member": "e⁻ + WO2S → WO2⁺ + S + 2 e⁻", "ωB97M-V": 13.14, "PBE0-D3(BJ)": 13.21, "r²SCAN-D4": 13.33, "B2GP-PLYP-D3(BJ)": 13.24, "CCSD(T)": 13.08}], "agreement": {"margin": 0.05, "all methods": {"on_each_member's_sign": {"agree": 3, "disagree": 0}, "on_each_pair's_order": {"agree": 2, "disagree": 1}}, "PBE0-D3(BJ) against ωB97M-V": {"on_each_member's_sign": {"agree": 3, "disagree": 0}, "on_each_pair's_order": {"agree": 2, "disagree": 0, "too_close_to_tell": 1}, "mean_difference": -0.0233, "mean_absolute_difference_as_percent_of_the_mean_size": 0.5, "mean_absolute_difference_in_changes_between_members_as_percent_of_their_mean_size": 42.6}, "r²SCAN-D4 against ωB97M-V": {"on_each_member's_sign": {"agree": 3, "disagree": 0}, "on_each_pair's_order": {"agree": 2, "disagree": 0, "too_close_to_tell": 1}, "mean_difference": 0.153, "mean_absolute_difference_as_percent_of_the_mean_size": 1.3, "mean_absolute_difference_in_changes_between_members_as_percent_of_their_mean_size": 66.0}, "B2GP-PLYP-D3(BJ) against ωB97M-V": {"on_each_member's_sign": {"agree": 3, "disagree": 0}, "on_each_pair's_order": {"agree": 2, "disagree": 0, "too_close_to_tell": 1}, "mean_difference": 0.143, "mean_absolute_difference_as_percent_of_the_mean_size": 1.1, "mean_absolute_difference_in_changes_between_members_as_percent_of_their_mean_size": 23.4}, "CCSD(T) against ωB97M-V": {"on_each_member's_sign": {"agree": 3, "disagree": 0}, "on_each_pair's_order": {"agree": 2, "disagree": 0, "too_close_to_tell": 1}, "mean_difference": 0.00333, "mean_absolute_difference_as_percent_of_the_mean_size": 0.5, "mean_absolute_difference_in_changes_between_members_as_percent_of_their_mean_size": 36.2}}}, {"quantity": "the threshold at 0 K of dissociative attachment, with the electron on what remains, in eV", "methods_and_checks": ["A threshold is the least energy that an electron has to bring for the parts at rest, with no barrier or resonance calculated, and a negative one means that the step gives out energy. Single points in PySCF, in a triple-zeta basis with diffuse functions (quadruple zeta for CCSD(T)), on ωB97X-D3(BJ) structures, with a shared spin–orbit shift and, unless the value is vertical, zero-point energy. A member may never have been made. Each ion has the lowest form that any start reached. Other isomers weren't searched for, and may lie lower. Thresholds of attachment aren't checked against measurements."], "members": [{"member": "e⁻ + WS → W⁻ + S", "note": "The methods disagree on the spin of WS: the quintet is lower in PBE0-D3(BJ) and r²SCAN-D4, by up to 0.31 eV. The relaxed WS is taken as the triplet in every method. The methods disagree on the spin of WS: the singlet is lower in r²SCAN-D4, by up to 0.03 eV. The relaxed WS is taken as the triplet in every method. Its own record has more doubts.", "ωB97M-V": 4.04, "PBE0-D3(BJ)": 3.97, "r²SCAN-D4": 4.04, "B2GP-PLYP-D3(BJ)": 4.35, "CCSD(T)": 4.05}, {"member": "e⁻ + WOS → WO⁻ + S", "note": "The methods disagree on the spin of WOS: the triplet is lower in PBE0-D3(BJ), by up to 0.05 eV. The relaxed WOS is taken as the singlet in every method. In ωB97M-V, WOS is a mixture of spins (⟨S²⟩ is 0.66, against 0.00 for a pure singlet), and no energy is corrected for that.", "ωB97M-V": 3.64, "PBE0-D3(BJ)": 3.89, "r²SCAN-D4": 4.24, "B2GP-PLYP-D3(BJ)": 4.1, "CCSD(T)": 3.76}, {"member": "e⁻ + WO2S → WO2⁻ + S", "note": "In the reference determinant of CCSD(T), WO2⁻ is a mixture of spins (⟨S²⟩ is 1.09, against 0.75 for a pure doublet), which makes CCSD(T) and B2GP-PLYP-D3(BJ) less sure.", "ωB97M-V": 2.13, "PBE0-D3(BJ)": 2.4, "r²SCAN-D4": 2.54, "B2GP-PLYP-D3(BJ)": 2.69, "CCSD(T)": 2.33}], "agreement": {"margin": 0.05, "all methods": {"on_each_member's_sign": {"agree": 3, "disagree": 0}, "on_each_pair's_order": {"agree": 2, "disagree": 1}}, "PBE0-D3(BJ) against ωB97M-V": {"on_each_member's_sign": {"agree": 3, "disagree": 0}, "on_each_pair's_order": {"agree": 3, "disagree": 0}, "mean_difference": 0.15, "mean_absolute_difference_as_percent_of_the_mean_size": 6.0, "mean_absolute_difference_in_changes_between_members_as_percent_of_their_mean_size": 17.8}, "r²SCAN-D4 against ωB97M-V": {"on_each_member's_sign": {"agree": 3, "disagree": 0}, "on_each_pair's_order": {"agree": 2, "disagree": 1}, "mean_difference": 0.337, "mean_absolute_difference_as_percent_of_the_mean_size": 10.3, "mean_absolute_difference_in_changes_between_members_as_percent_of_their_mean_size": 31.4}, "B2GP-PLYP-D3(BJ) against ωB97M-V": {"on_each_member's_sign": {"agree": 3, "disagree": 0}, "on_each_pair's_order": {"agree": 3, "disagree": 0}, "mean_difference": 0.443, "mean_absolute_difference_as_percent_of_the_mean_size": 13.6, "mean_absolute_difference_in_changes_between_members_as_percent_of_their_mean_size": 13.1}, "CCSD(T) against ωB97M-V": {"on_each_member's_sign": {"agree": 3, "disagree": 0}, "on_each_pair's_order": {"agree": 3, "disagree": 0}, "mean_difference": 0.11, "mean_absolute_difference_as_percent_of_the_mean_size": 3.4, "mean_absolute_difference_in_changes_between_members_as_percent_of_their_mean_size": 9.9}}}]}